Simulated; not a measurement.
{"formula": "ThOs4As12", "space_group": "Im-3", "property": "dielectric response", "method": {"name": "r²SCAN perturbation theory, at 0 K", "program": "dft", "known_error": "In our tests against measurements, in r²SCAN, electronic permittivities over 5, in transition metals' compounds, were typically 16% too high (12 crystals), and static ones over 40 were from 6 to 130% too high, the largest worst (8, mostly measured at room temperature)."}, "notes": ["In our tests on crystals that have gaps under 1.5 eV and no Pb or Bi, the electronic permittivity was up to 40% off.", "The indices and the reflectance, at normal incidence, hold well below the gap and above the vibrations, and the polarisability is by Clausius and Mossotti's relation.", "Tensors have x along a and y in the plane of a and b, and a Born tensor is that of the atom at its site's listed position, with a row for each direction of the field.", "The listed frequencies are harmonic, at Γ and transverse, with each degenerate set given once. Stability away from Γ wasn't calculated.", "The values leave out spin–orbit coupling."], "caution": "Some of these results are doubtful; see the notes after them.", "structure": {"cell": {"a": 8.56}, "sites": [["Th", "2a", 0, 0, 0], ["Os", "8c", 0.25, 0.25, 0.25], ["As", "24g", 0, 0.1487, 0.347]], "relaxed_in": "r²SCAN", "starting_structure": "a calculated one from the Materials Project"}, "values": {"static_permittivity": 61.7, "electronic_permittivity": 21.8, "ionic_permittivity": 39.9, "refractive_index": 4.67, "principal_refractive_indices": [4.666, 4.666, 4.666], "birefringence": 0.0, "reflectance_below_the_gap": 0.419, "electronic_polarisability_Å3_per_formula_unit": 65.4, "static_permittivity_tensor": [[61.7, 0, 0], [0, 61.7, 0], [0, 0, 61.7]], "electronic_permittivity_tensor": [[21.8, 0, 0], [0, 21.8, 0], [0, 0, 21.8]], "born_charges_e": [{"site": "Th", "mean": 7.01}, {"site": "Os", "mean": -8.38, "tensor": [[-8.38, 0.79, 0.05], [0.05, -8.38, 0.79], [0.79, 0.05, -8.38]]}, {"site": "As", "mean": 2.21, "tensor": [[2.01, 0, 0], [0, 2.49, -0.92], [0, -0.54, 2.13]]}], "infrared_active_frequencies_cm-1": [41, 133, 148, 172, 192, 228, 245, 250], "permittivity_that_each_adds": [31.5, 0.02, 1.02, 0.47, 4.04, 1.23, 0.29, 1.28], "other_optical_frequencies_cm-1": [114, 143, 144, 179, 187, 219, 241, 243, 247, 250, 267, 283], "highest_polar_longitudinal_frequency_cm-1": 265}, "ground_state": {"method": "r²SCAN", "program": "dft", "energy_above_hull_meV_per_atom": 0, "magnetic_order": "none"}, "notes_on_the_results": {"notes": ["The k-mesh may be coarse for the vibrations. It wasn't refined further, since a small error in their forces would change the static permittivity by under 4%.", "The least direct gap is only 0.79 eV in r²SCAN, whose gaps are usually too narrow, so the electronic permittivity and the figures that grow with it may be too large. In our tests r²SCAN's ε∞ was 7% above measurement in GaAs, but 29% in Cu₂O, whose band edge has d states.", "Of the 39.9 that the ions add to the mean permittivity, 31.5 comes from the vibration at 41 cm⁻¹ (kinetic energy 80% Th and 10% Os) and 4.04 from that at 192 cm⁻¹ (61% As and 38% Os). The polar vibrations' mean frequency, weighted by what each adds and taken over inverse squares, is 46 cm⁻¹.", "The lowest optical vibration's kinetic energy is 80% Th and 10% Os, and the highest one's 100% As.", "The structure's symmetry forbids piezoelectricity.", "The remaining notes are on the crystal's structure and ground state.", "At its size, the gap in r²SCAN is typically 20 to 40% too narrow, by our tests, and can be under half the real one."]}, "run_times": {"this_property": ["r²SCAN DFPT Γ-point phonons, permittivity and Born charges with their ground state (17 atoms, 5×5×5 k-mesh, further k-points of its own for the field's response): 1.7 min on 16 vCPUs (AMD EPYC)."]}}